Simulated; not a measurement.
{"formula": "Ca3Mn2O6", "space_group": "I4/mmm", "property": "dielectric response", "method": {"name": "r²SCAN+U (U = 1.7 eV on Mn) finite displacements for the vibrations and the Born charges, by forces and Berry phases, and HSE06 perturbation theory for the electronic permittivity, at 0 K, in its magnetic order and averaged over that order's domains", "program": "dft", "known_error": "In our tests of this method on magnetic insulators in which HSE06 gave a value, most of them with a U, the electronic permittivity was typically 5% from the measured one (12 crystals, whose mean errors reached 10%), and the static one typically 7% (15, many measured at room temperature, whose mean errors reached 21%)."}, "notes": ["Perturbation theory here doesn't take r²SCAN with spin, so the electronic permittivity is HSE06's, on the same structure.", "The indices and the reflectance, at normal incidence, hold well below the gap and above the vibrations, and the polarisability is by Clausius and Mossotti's relation. A single permittivity is a mean over directions, and the single index and the reflectance follow from the mean electronic permittivity. The principal indices are listed lowest first, and the birefringence is their spread.", "Tensors have x along a and y in the plane of a and b, and a Born tensor is that of the atom at its site's listed position, with a row for each direction of the field. An element's sites are numbered in the structure's order.", "The listed frequencies are harmonic, at Γ and transverse, with each degenerate set given once. Stability away from Γ wasn't calculated.", "The remaining notes are on the crystal's structure and ground state.", "In our tests on oxides, the gap in r²SCAN with a U missed measured ones by 0.5 eV on average, and was about as often too wide as too narrow.", "r²SCAN+U can choose the wrong magnetic order, or give one to a crystal that really has none."], "caution": "Some of these results are doubtful; see the notes after them.", "values": {"static_permittivity": 36.1, "electronic_permittivity": 4.4, "ionic_permittivity": 31.7, "refractive_index": 2.1, "principal_refractive_indices": [2.037, 2.127, 2.127], "birefringence": 0.09, "reflectance_below_the_gap": 0.125, "electronic_polarisability_Å3_per_formula_unit": 16.9, "static_permittivity_tensor": [[47.6, 0, 0], [0, 47.6, 0], [0, 0, 13.1]], "electronic_permittivity_tensor": [[4.52, 0, 0], [0, 4.52, 0], [0, 0, 4.15]], "born_charges_e": [{"site": "Ca1", "mean": 2.4, "tensor": [[2.22, 0, 0], [0, 2.22, 0], [0, 0, 2.76]]}, {"site": "Ca2", "mean": 2.47, "tensor": [[2.32, 0, 0], [0, 2.32, 0], [0, 0, 2.77]]}, {"site": "Mn", "mean": 3.62, "tensor": [[4.42, 0, 0], [0, 4.42, 0], [0, 0, 2.03]]}, {"site": "O1", "mean": -2.37, "tensor": [[-1.86, 0, 0], [0, -1.86, 0], [0, 0, -3.39]]}, {"site": "O2", "mean": -2.46, "tensor": [[-4.34, 0, 0], [0, -1.64, 0], [0, 0, -1.39]]}], "infrared_active_frequencies_cm-1": [82, 164, 201, 247, 292, 359, 367, 591, 643], "permittivity_that_each_adds": [24.3, 0.93, 1.38, 0.17, 0.41, 0.82, 1.87, 0.37, 1.42], "other_optical_frequencies_cm-1": [95, 135, 152, 193, 244, 250, 287, 372, 411, 609, 640], "highest_polar_longitudinal_frequency_cm-1": 822}, "structure": {"cell": {"a": 3.733, "c": 19.165}, "sites": [["Ca", "2a", 0, 0, 0], ["Ca", "4e", 0, 0, 0.1854], ["Mn", "4e", 0, 0, 0.4056], ["O", "4e", 0, 0, 0.3014], ["O", "8g", 0, 0.5, 0.0809]], "relaxed_in": "r²SCAN+U (U = 1.7 eV on Mn)", "starting_structure": "a calculated one from the Alexandria database"}, "ground_state": {"method": "r²SCAN+U", "program": "dft", "energy_above_hull_meV_per_atom": 62, "magnetic_order": "antiferromagnetic"}, "notes_on_the_results": {"notes": ["Of the 31.7 that the ions add to the mean permittivity, 24.3 comes from the vibration at 82 cm⁻¹ (kinetic energy 66% Ca and 32% O). The polar vibrations' mean frequency, weighted by what each adds and taken over inverse squares, is 93 cm⁻¹.", "The lowest optical vibration's kinetic energy is 66% Ca and 32% O, and the highest one's 88% O and 12% Mn.", "Where the gap without exact exchange is narrow or closed, as it is here, HSE06's electronic permittivity can be far off.", "Whether it has a gap depends on its magnetic state, since it is a metal in at least one other that was tried.", "The structure's symmetry forbids piezoelectricity.", "For comparison, the crystal was relaxed again and calculated wholly in PBEsol, with a U of 3.9 eV on Mn. Its volume there is 0.7% smaller. Its gap on the k-mesh is then 1.34 eV. That gives a mean electronic permittivity of 5.30 and no firm static one, with the lowest vibration at 52 cm⁻¹. That relaxation, and any run in PBEsol with phonons or Berry phases, count in this record's times, but not in its values.", "The remaining notes are on the crystal's structure and ground state.", "Another structure of this formula, one built by analogy in space group R-3c, lies 52 meV per atom below the crystal."]}, "run_times": {"this_property": ["r²SCAN+U finite-difference Γ-point phonons with their ground state, 2 runs (22 atoms, spin-polarised): 7.7 min (120 k-points) and 15 min (336 k-points) on 16 vCPUs (Intel Xeon).", "r²SCAN+U single point with Berry-phase polarisation, 15 runs (22 atoms, 7×7×7 k-mesh, spin-polarised): 28 s to 3.4 min each on 16 vCPUs (Intel Xeon), summing to 23 min.", "HSE06 single point (22 atoms, 36 k-points, spin-polarised): 4.2 min on 16 vCPUs (Intel Xeon).", "HSE06 DFPT permittivity and Born charges with their ground state (22 atoms, 36 k-points, further k-points of its own for the field's response, spin-polarised): 5.8 min on 32 vCPUs (Intel Xeon).", "PBEsol+U single point, 4 runs (22 atoms, spin-polarised): from 5 s (24 k-points, light settings) to 13 s (36 k-points) on 4 vCPUs (Intel Xeon), summing to 31 s.", "PBEsol+U single point (22 atoms, 144 k-points, spin-polarised): 11 s on 16 vCPUs (Intel Xeon).", "PBEsol+U search for the lowest filling of the orbitals, 2 runs (22 atoms, 15 k-points, spin-polarised, light settings): 4 to 5 s each on 4 vCPUs (Intel Xeon).", "PBEsol+U relaxation (22 atoms, 36 k-points, spin-polarised, 6 steps): 16 s on 16 vCPUs (Intel Xeon).", "PBEsol+U single point with band energies, 2 runs (22 atoms, 144 k-points, spin-polarised): 10 s (bands at 15 k-points) and 19 s (bands at 63 k-points) on 16 vCPUs.", "PBEsol+U DFPT Γ-point phonons, permittivity and Born charges with their ground state (22 atoms, 120 k-points, further k-points of its own for the field's response, spin-polarised): 4.1 min on 16 vCPUs (Intel Xeon).", "PBEsol+U DFPT Γ-point phonons with their ground state (22 atoms, 336 k-points, spin-polarised): 5.5 min on 16 vCPUs (Intel Xeon).", "Together these used 19 vCPU-hours."]}}